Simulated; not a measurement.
{"title": "On MnCl₂(10-14), one Mn atom takes 2 PF₃", "sort": "ligand addition", "process": "A model of a step in thermal atomic layer etching. Materials and reagents are varied systematically, so this pair needn't be a known or workable etch.", "surface": "MnCl₂(10-14). The reacting atom is one of the top Mn atoms, chosen for its low coordination. It starts with 5 Cl as neighbours, of which no Cl is terminal.", "notation": "Each energy is that of its equation's right side less the left, so it's negative where energy is released. What isn't in square brackets is a gas.", "series": [{"series": "On chlorides, heavier halides and chlorinated surfaces, a metal atom takes 2 PF₃", "what_changes": "the surface", "here": "MnCl₂(10-14)"}, {"series": "On the (10-14) face of a dichloride of the CdCl₂ type, a metal atom takes 2 PF₃", "what_changes": "the compound", "here": "MnCl₂"}, {"series": "On MnCl₂(10-14), one Mn atom takes 2 of a neutral base", "what_changes": "the ligand", "here": "PF₃"}, {"series": "On MnCl₂(10-14), one Mn atom takes one PF₃ after another", "what_changes": "their number", "here": 2}], "method": {"slab": "The slab was cut from the crystal, at r²SCAN+rVV10's lattice, as a stoichiometric and nonpolar one whose ending the learned potential PET-MAD chose. Both its sides were relaxed in r²SCAN+rVV10 before its lowest atoms were held. Its ions start in high spin, all parallel. The searches for lower electronic states keep that order, and no Hubbard U is used. For this record DFT relaxed all but the 18 held atoms of the slab's 72 (Mn₂₄Cl₄₈), in a periodic cell of 13.15 by 13.15 Å at 66° (1.58 nm²) that is 27.5 Å high.", "dft": "Plane-wave PAW DFT in our DFT code, with a cutoff of 570 eV (around which the plane waves fade out), the Γ point alone, Gaussian smearing of 0.02 eV and a dipole correction. Each gas is one molecule in a box, at the same cutoff. Structures were converged on r²SCAN+rVV10's own forces, to 0.03 eV/Å unless a doubt says otherwise, by our optimiser, in which a learned potential only chooses the next point. Each energy is then a single point with a search for lower electronic states, magnetic ones included. The values in HSE06-D3(BJ), rev-vdW-DF2, RPBE and ωB97M-V are such single points on r²SCAN+rVV10's structures, and not those methods' own minima or saddles. RPBE has no dispersion term, so can put a state that dispersion binds, as it does a large adsorbed molecule, far too high.", "search": "Each changed surface was searched with the potential PET-MAD-S 1.6, learned from r²SCAN without spin, with D3(BJ) added, in 144 to 480 relaxations from random starts, short hot dynamics, ligands placed anew and hops of anions. That potential was shown Mg in place of Mn. The lowest forms were then annealed and ranked again by a second learned potential, for further starts. Only forms in which every ligand is whole and bonded to the reacting atom, and no other metal atom has moved by over 1.6 Å, were counted. Those counts include a deeper search, from new starts and with more moves of anions, for the surface with 2 PF₃ on its Mn atom and the surface without its Mn atom and 2 Cl. The vacancy was also searched without the limit on moves, which gained 0.1 eV at most. Molecules' shapes and spins were searched with the learned potential OrbMol-v2. DFT relaxed the lowest one or few of each, and its own lowest is given. A lower form may exist.", "crystal": "The bulk crystal is MnCl₂ in the space group R-3m, relaxed in r²SCAN+rVV10, with a 7×7×7 mesh of k-points. It starts as a ferromagnet, and its largest moment in μB ends at 4.6 in HSE06-D3(BJ), 4.6 in RPBE, 4.5 in rev-vdW-DF2, 4.6 in r²SCAN+rVV10 and 4.6 in ωB97M-V."}, "known_errors": ["This sort of step hasn't been checked against measurements on surfaces.", "A search with twice the effort and another seed led DFT to a form of one of the changed surfaces over 0.1 eV lower in 11 of 46 repeated cases (by up to 1.33 eV). Those repeats were made without any deeper search. On halides, slabs with 1.5 to 2.1 times the atoms changed 12 cases' energies by 0.076 eV on average (2.1% of their mean size), and by at most 0.22. VASP, on the same structures and where it found the same total moments, changed 26 cases' energies by 0.035 eV on average (1.3% of their mean size), and by at most 0.18. A finer k-mesh changed 24 cases' energies by 0.007 eV on average (0.2% of their mean size), and by at most 0.08.", "With two or more ligands on the atom, one search alone can miss a far lower form. ", "Molecules and crystals passed our check of the changes between like cases, against measured or tabulated enthalpies, which include the vibrations that these energies lack. r²SCAN+rVV10's mean errors, with their shares of the enthalpies' mean size, were 0.17 eV (5%) for 19 sublimations of halides, 0.10 eV (9%) for 13 gaseous dimers and adducts, 0.31 eV (33%) for 9 gas reactions that each exchange two to four F for Cl (half of it from InF₃ alone) and 0.33 eV (35%) for 4 reactions that form gaseous acetylacetonates. In the first two groups its values mostly lie above the enthalpies. On r²SCAN+rVV10's structures the four shares were 4, 8, 50 and 52% in HSE06-D3(BJ); 11, 10, 39 and 46% in rev-vdW-DF2; 43, 42, 41 and 53% in RPBE; 4, 5, 35 and 24% in ωB97M-V.", "Energies are electronic ones, extrapolated to no smearing, with no zero-point, thermal or entropy terms and no spin–orbit coupling. They hold for this slab and coverage, and the slab's size wasn't varied for this case.", "These are differences between minima. No barrier was calculated, nor any decomposition of the ligands, and each gas is the one written molecule, though some would condense or form larger ones."], "values": [{"quantity": "energy to take up the last ligand", "definition": "[the surface with 1 PF₃ on its Mn atom] + PF₃ → [the surface with 2 PF₃ on its Mn atom]", "eV": {"r²SCAN+rVV10": 0.24, "HSE06-D3(BJ)": 0.39, "rev-vdW-DF2": 0.4, "RPBE": 0.85, "ωB97M-V": 0.47}, "agreement": "The 4 methods with dispersion agree on the sign, and span 0.23 eV, or 96% of r²SCAN+rVV10's value. RPBE, without dispersion, has the same sign as r²SCAN+rVV10."}, {"quantity": "energy for the atom to leave with its ligands", "definition": "[the surface with 2 PF₃ on its Mn atom] → [the surface without its Mn atom and 2 Cl] + MnCl₂(PF₃)₂", "eV": {"r²SCAN+rVV10": 2.26, "HSE06-D3(BJ)": 2.42, "rev-vdW-DF2": 1.7, "RPBE": 0.04, "ωB97M-V": 2.47}, "agreement": "The 4 methods with dispersion agree on the sign, and span 0.77 eV, or 34% of r²SCAN+rVV10's value. RPBE, without dispersion, has the same sign as r²SCAN+rVV10."}, {"quantity": "energy for the atom to leave as its plain halide", "definition": "[the starting surface] → [the surface without its Mn atom and 2 Cl] + MnCl₂", "eV": {"r²SCAN+rVV10": 2.81, "HSE06-D3(BJ)": 3.01, "rev-vdW-DF2": 2.31, "RPBE": 1.07, "ωB97M-V": 3.09}, "agreement": "The 4 methods with dispersion agree on the sign, and span 0.78 eV, or 28% of r²SCAN+rVV10's value. RPBE, without dispersion, has the same sign as r²SCAN+rVV10."}, {"quantity": "energy of the whole removal from this site", "definition": "[the starting surface] + 2 PF₃ → [the surface without its Mn atom and 2 Cl] + MnCl₂(PF₃)₂", "eV": {"r²SCAN+rVV10": 2.03, "HSE06-D3(BJ)": 2.37, "rev-vdW-DF2": 1.78, "RPBE": 0.98, "ωB97M-V": 2.55}, "agreement": "The 4 methods with dispersion agree on the sign, and span 0.77 eV, or 38% of r²SCAN+rVV10's value. RPBE, without dispersion, has the same sign as r²SCAN+rVV10."}, {"quantity": "energy of the whole removal from the bulk crystal", "definition": "[one Mn atom's share of the bulk crystal] + 2 PF₃ → MnCl₂(PF₃)₂", "eV": {"r²SCAN+rVV10": 1.51, "HSE06-D3(BJ)": 1.77, "rev-vdW-DF2": 1.37, "RPBE": 0.77, "ωB97M-V": 1.94}, "agreement": "The 4 methods with dispersion agree on the sign, and span 0.57 eV, or 38% of r²SCAN+rVV10's value. RPBE, without dispersion, has the same sign as r²SCAN+rVV10."}], "notes": ["In the search for the surface with 2 PF₃ on its Mn atom, the learned potential met a form 0.85 eV below its own lowest, in which a ligand was no longer bonded to the reacting atom, and which DFT didn't calculate. That form was passed over, so the state may be metastable.", "With 2 PF₃, 1 of the surface's own Cl has gone to a new site, and that state's energy includes this, on which the methods can differ much.", "In r²SCAN+rVV10 the last PF₃'s uptake costs energy. Only forms that hold it on this Mn atom were counted, so that state may be a forced one, whose energy includes the cost of opening the site, or a lower form was missed. The bonds that tie the atom to the surface fall from 5 to 4."], "states": {"about": "All of these are r²SCAN+rVV10's, unless a key names another method. An atom's number is its place in the cell, and a bonded neighbour is any atom within about 1.3 times the sum of the covalent radii. Atoms' moments are Hirshfeld's. A slab's gap and edges are those of the whole thin slab at its k-points, surface states and underside included, so they aren't the material's own. Where a molecule has no bound empty level, its LUMO is a state of its box. The dipole is the whole cell's, and is positive where its positive end is on top. Numbers differ from state to state. Positions are those of the reacting atom, its ligands and their bonded neighbours, or of the atoms around a vacancy, with the vacuum along +z.", "each": [{"state": "the starting surface", "formula": "Mn₂₄Cl₄₈", "bonded_neighbours_Å": {"Mn10": "Cl62 2.41, Cl61 2.41, Cl28 2.46, Cl59 2.59, Cl60 2.59"}, "bonds_that_tie_it_to_the_surface_Å": {"Mn10": [2.41, 2.41, 2.46, 2.59, 2.59]}, "bader_charges_e": {"Mn10": 1.41}, "moments_muB": {"cell": 120.0, "Mn10": 4.63, "sizes on the other Mn": "4.61 to 4.63"}, "gap_eV": {"r²SCAN+rVV10": 2.5, "HSE06-D3(BJ)": 4.2}, "band_edges_from_the_vacuum_eV": {"r²SCAN+rVV10": {"highest_filled": -6.2, "lowest_empty": -3.71}, "HSE06-D3(BJ)": {"highest_filled": -7.09, "lowest_empty": -2.89}}, "dipole_e_Å": 0.0, "positions_Å": "Mn10 12.88 0.41 13.81; Cl28 13.06 0.14 11.37; Cl59 15.41 -0.12 13.95; Cl60 12.34 -2.12 13.95; Cl61 13.61 2.65 14.31; Cl62 10.54 0.65 14.31"}, {"state": "the surface with 1 PF₃ on its Mn atom", "formula": "Mn₂₄PCl₄₈F₃", "other_starts_relaxed_by_dft_lie_higher_by_eV": [0.0], "bonded_neighbours_Å": {"Mn10": "Cl62 2.44, Cl61 2.45, Cl28 2.50, Cl60 2.62, Cl59 2.64, P73 2.69"}, "bonds_that_tie_it_to_the_surface_Å": {"Mn10": [2.44, 2.45, 2.5, 2.62, 2.64]}, "ligands'_bonds_to_metal_atoms_Å": ["PF₃: P73–Mn10 2.69"], "rise_from_its_starting_place_Å": 0.11, "bader_charges_e": {"Mn10": 1.4, "P73": 2.48, "sum over the ligands": 0.03}, "moments_muB": {"cell": 120.0, "Mn10": 4.58, "sizes on the other Mn": "4.60 to 4.63"}, "gap_eV": {"r²SCAN+rVV10": 2.5, "HSE06-D3(BJ)": 4.21}, "dipole_e_Å": 0.08}, {"state": "the surface with 2 PF₃ on its Mn atom", "formula": "Mn₂₄P₂Cl₄₈F₆", "other_starts_relaxed_by_dft_lie_higher_by_eV": [0.0, 0.03], "bonded_neighbours_Å": {"Mn10": "Cl60 2.49, Cl59 2.49, Cl61 2.53, Cl28 2.59, P73 2.66, P77 2.67"}, "bonds_that_tie_it_to_the_surface_Å": {"Mn10": [2.49, 2.49, 2.53, 2.59]}, "ligands'_bonds_to_metal_atoms_Å": ["PF₃: P73–Mn10 2.66", "PF₃: P77–Mn10 2.67"], "rise_from_its_starting_place_Å": 0.59, "bader_charges_e": {"Mn10": 1.36, "P73": 2.46, "P77": 2.48, "sum over the ligands": 0.02}, "moments_muB": {"cell": 120.0, "Mn10": 4.56, "sizes on the other Mn": "4.60 to 4.63"}, "gap_eV": {"r²SCAN+rVV10": 2.42, "HSE06-D3(BJ)": 4.06}, "band_edges_from_the_vacuum_eV": {"r²SCAN+rVV10": {"highest_filled": -6.39, "lowest_empty": -3.97}, "HSE06-D3(BJ)": {"highest_filled": -7.33, "lowest_empty": -3.27}}, "dipole_e_Å": -0.22, "positions_Å": "Mn10 13.39 -0.09 14.39; Cl28 13.13 0.15 11.83; Cl59 15.83 -0.41 13.98; Cl60 12.55 -2.41 14.00; Cl61 14.18 2.16 15.22; P73 11.14 1.26 14.82; F74 11.30 2.65 14.14; F75 10.71 1.77 16.22; F76 9.76 0.87 14.18; P77 13.68 -0.79 16.96; F78 12.96 0.05 18.05; F79 15.15 -0.58 17.42; F80 13.46 -2.22 17.50"}, {"state": "PF₃", "formula": "PF₃", "bader_charges_e": {"P1": 2.46}}, {"state": "the surface without its Mn atom and 2 Cl", "formula": "Mn₂₃Cl₄₆", "bonded_neighbours_Å": {"Cl27": "Mn22 2.41, Mn23 2.41", "Cl58": "Mn21 2.30, Mn22 2.53", "Cl59": "Mn14 2.30, Mn23 2.53", "Mn22": "Cl27 2.41, Cl58 2.53, Cl52 2.53, Cl57 2.61, Cl48 2.61, Cl46 2.66", "Mn23": "Cl27 2.41, Cl59 2.53, Cl52 2.53, Cl44 2.61, Cl55 2.61, Cl50 2.66", "Mn21": "Cl58 2.30, Cl63 2.35, Cl57 2.43, Cl56 2.44", "Mn14": "Cl59 2.30, Cl60 2.35, Cl44 2.43, Cl45 2.44"}, "moments_muB": {"cell": 115.0, "sizes on the other Mn": "4.60 to 4.63"}, "gap_eV": {"r²SCAN+rVV10": 2.47, "HSE06-D3(BJ)": 4.17}, "dipole_e_Å": 0.17, "positions_Å": "Mn14 9.83 -2.12 13.86; Mn21 16.43 2.19 13.86; Mn22 15.44 -0.28 11.58; Mn23 12.49 -2.21 11.58; Cl27 13.07 0.13 11.41; Cl58 15.49 0.10 14.08; Cl59 12.12 -2.10 14.08"}, {"state": "MnCl₂(PF₃)₂", "formula": "MnP₂Cl₂F₆", "other_starts_relaxed_by_dft_lie_higher_by_eV": [0.31], "bonded_neighbours_Å": {"Mn1": "Cl3 2.20, Cl2 2.24, P4 2.62, P8 2.63"}, "bader_charges_e": {"Mn1": 1.27, "Cl2": -0.67, "Cl3": -0.68, "P4": 2.47, "P8": 2.47}, "moments_muB": {"molecule": 5.0, "Mn1": 4.48, "Cl3": 0.17, "Cl2": 0.16}, "homo_lumo_gap_eV": {"r²SCAN+rVV10": 2.32, "HSE06-D3(BJ)": 3.84}, "positions_Å": "Mn1 9.57 7.36 8.70; Cl2 10.76 7.79 6.86; Cl3 8.96 6.03 10.34; P4 10.38 9.70 9.58; F5 10.06 10.38 10.94; F6 10.06 10.88 8.62; F7 11.93 9.78 9.61; P8 7.48 8.21 7.36; F9 7.65 9.60 6.69; F10 6.01 8.34 7.84; F11 7.26 7.33 6.10"}, {"state": "MnCl₂", "formula": "MnCl₂", "bonded_neighbours_Å": {"Mn1": "Cl2 2.16, Cl3 2.16"}, "bader_charges_e": {"Mn1": 1.31, "Cl3": -0.66}, "moments_muB": {"molecule": 5.0, "Mn1": 4.75, "Cl2": 0.13, "Cl3": 0.13}}]}, "run_times": ["r²SCAN+rVV10 relaxation in our DFT code, with the learned potential PET-MAD choosing the steps, 8 runs (69 to 80 atoms): 179 to 1,182 s each on 16 vCPUs (AMD EPYC, Intel Xeon).", "r²SCAN+rVV10 single point in our DFT code, with a search for lower electronic states, 8 runs (69 to 80 atoms): 123 to 564 s each on 16 vCPUs (AMD EPYC, Intel Xeon).", "search for low forms with the learned potential PET-MAD and D3(BJ), 7 runs (69 to 80 atoms): 477 to 1,474 s each on 16 vCPUs (AMD EPYC, Intel Xeon).", "search for low forms with the learned potential PET-MAD and D3(BJ) (72 atoms): 858 s on 32 vCPUs (AMD EPYC).", "rev-vdW-DF2 single point in our DFT code, with a search for lower electronic states, 5 runs (69 to 80 atoms): 45 to 146 s each on 16 vCPUs (AMD EPYC, Intel Xeon, Intel Xeon 6975P-C).", "RPBE single point in our DFT code, with a search for lower electronic states, 5 runs (69 to 80 atoms): 33 to 118 s each on 16 vCPUs (AMD EPYC, Intel Xeon 6975P-C).", "HSE06-D3(BJ) single point in our DFT code, with a search for lower electronic states, 3 runs (69 to 72 atoms): 20 to 24 s each on one H200.", "ωB97M-V single point in our DFT code, with a search for lower electronic states, 2 runs (69 to 72 atoms): 53 to 66 s each on one H200.", "anneals by molecular dynamics, and relaxations with a learned potential, and not DFT, 4 runs (69 to 80 atoms): 27 to 120 s each on one shared H100.", "HSE06-D3(BJ) single point in our DFT code, with a search for lower electronic states, 2 runs (76 to 80 atoms): 27 to 30 s each on one H100.", "ωB97M-V single point in our DFT code, with a search for lower electronic states, 3 runs (69 to 80 atoms): 50 to 72 s each on one H100.", "search for a molecule's low forms with the learned potential OrbMol-v2, 3 runs (3 to 11 atoms): 12 to 58 s each on 8 vCPUs (AMD EPYC).", "r²SCAN+rVV10 relaxation of a molecule in our DFT code, with the learned potential OrbMol-v2 choosing the steps, 4 runs (3 to 11 atoms): 17 to 263 s each on 16 vCPUs (AMD EPYC, Intel Xeon).", "r²SCAN+rVV10 single point of a molecule in our DFT code, with a search for lower electronic states, 2 runs (3 to 4 atoms): 38 to 61 s each on 8 vCPUs (AMD EPYC).", "rev-vdW-DF2 single point of a molecule in our DFT code, with a search for lower electronic states, 2 runs (3 to 4 atoms): 18 to 35 s each on 8 vCPUs (AMD EPYC).", "RPBE single point of a molecule in our DFT code, with a search for lower electronic states, 2 runs (3 to 4 atoms): 12 to 20 s each on 8 vCPUs (AMD EPYC).", "HSE06-D3(BJ) single point of a molecule in our DFT code, with a search for lower electronic states (4 atoms): 23 s on 8 vCPUs (AMD EPYC).", "ωB97M-V single point of a molecule in our DFT code, with a search for lower electronic states (4 atoms): 57 s on 8 vCPUs (AMD EPYC).", "r²SCAN+rVV10 single point of a molecule in our DFT code, with a search for lower electronic states, 2 runs (11 atoms): 92 to 145 s each on 16 vCPUs (Intel Xeon, Intel Xeon 6975P-C).", "rev-vdW-DF2 single point of a molecule in our DFT code, with a search for lower electronic states (11 atoms): 105 s on 16 vCPUs (Intel Xeon Platinum 8488C).", "RPBE single point of a molecule in our DFT code, with a search for lower electronic states (11 atoms): 28 s on 16 vCPUs (Intel Xeon 6975P-C).", "HSE06-D3(BJ) single point of a molecule in our DFT code, with a search for lower electronic states (11 atoms): 17 s on one H100.", "ωB97M-V single point of a molecule in our DFT code, with a search for lower electronic states (11 atoms): 35 s on one H100.", "HSE06-D3(BJ) single point of a molecule in our DFT code, with a search for lower electronic states (3 atoms): 15 s on one H200.", "ωB97M-V single point of a molecule in our DFT code, with a search for lower electronic states (3 atoms): 23 s on one H200.", "r²SCAN+rVV10 single point of the bulk crystal in our DFT code, with a search for lower electronic states (3 atoms): 7 s on 16 vCPUs (AMD EPYC).", "rev-vdW-DF2 single point of the bulk crystal in our DFT code, with a search for lower electronic states (3 atoms): 6 s on 16 vCPUs (AMD EPYC).", "RPBE single point of the bulk crystal in our DFT code, with a search for lower electronic states (3 atoms): 6 s on 16 vCPUs (AMD EPYC).", "HSE06-D3(BJ) single point of the bulk crystal in our DFT code, with a search for lower electronic states (3 atoms): 14 s on one H100.", "ωB97M-V single point of the bulk crystal in our DFT code, with a search for lower electronic states (3 atoms): 23 s on one H200."]}